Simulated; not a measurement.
{"formula": "K4ZnAs2", "space_group": "R-3m", "property": "point defect", "of": {"defect": "Zn vacancy"}, "method": {"name": "HSE06 supercell at one k-point, with the atoms held where r²SCAN+rVV10 left them after a search in PBEsol, and corrected for its size", "program": "VASP 6.6.1, with our DFT code for the band gap and the permittivities, and pydefect 0.10.1 for the correction"}, "notes": ["Charges from +2 to −2 were calculated, in a supercell of 56 atoms whose images lie 11.4 Å apart. There, at one mean-value k-point, away from Γ, VASP relaxed 22 defect structures with PBEsol, and then, with r²SCAN+rVV10, the best at each charge that the defect held. A relaxation stops, often at its first step in the second functional, once it is predicted to gain under 4 meV more in the first or 8 meV in the second, and that gain is counted. One that runs out of steps may have up to 50 meV left. The size correction (after Kumagai and Oba) uses a static permittivity of 6.4 to 10.3 by axis.", "Each charge's spin was chosen at a k-point that splits degenerate levels, and in PBEsol unless another came close there, so a higher one may be the true one. Only the nearest neighbours are listed, so longer bonds may be left out.", "The remaining notes are on the crystal's structure and ground state.", "The gap in r²SCAN+rVV10 is typically 20 to 30% too narrow, by our tests."], "caution": "Some of these results are doubtful; see the notes after them.", "values": {"host_band_gap_eV": 1.43, "stable_charges": [2, 1, 0], "transition_levels": [{"charges": "+2/+1", "above_valence_band_eV": 0.04, "below_conduction_band_eV": 1.39}, {"charges": "+1/0", "above_valence_band_eV": 0.88, "below_conduction_band_eV": 0.55}]}, "structure": {"cell": {"a": 5.69, "c": 26.706}, "sites": [["K", "6c", 0, 0, 0.2085], ["K", "6c", 0, 0, 0.3829], ["Zn", "3a", 0, 0, 0], ["As", "6c", 0, 0, 0.0854]], "relaxed_in": "r²SCAN+rVV10", "starting_structure": "a measured one from the Crystallography Open Database"}, "ground_state": {"method": "r²SCAN+rVV10", "program": "our DFT code", "energy_above_hull_meV_per_atom": 0, "magnetic_order": "none"}, "notes_on_the_results": {"notes": ["VASP then ran HSE06 on four of the defect's structures and on the perfect cell, with the atoms held. Those are the states that were stable in r²SCAN or might become so, and the hybrid hasn't tested any other charge. The valence-band top is the perfect cell's highest level, moved by r²SCAN's step from its k-point to the true top, and the gap of 1.4 eV is HSE06's by our DFT code.", "As the Fermi level rises through the gap, the defect's charge goes from +2 to +1, then 0. (+2/+1) lies 0.04 eV above the valence-band top and 1.39 eV below the conduction-band bottom. (+1/0) lies 0.88 eV above the valence-band top and 0.55 eV below the conduction-band bottom. No negative state was found to be stable in the gap (though the crossing (0/−1) lies only 0.25 eV inside the conduction band).", "Counting from the valence-band top, the study from r²SCAN+rVV10's energies, in the same gap, has (+1/0) at 0.79 eV.", "At a charge of 0, one As atom nearby moves 1.0 Å towards the site, and then has 1 As at 2.68 Å, while one other As atom moves 0.9 Å towards the site. At a charge of +1, with one unpaired electron and 80% of the atoms' spin on two As, one As atom nearby moves 1.1 Å towards the site, and then has 1 As at 2.44 Å, while one other As atom moves 1.1 Å towards the site. At a charge of +2, with two unpaired electrons and 82% of the atoms' spin on two As, one As atom nearby moves 1.1 Å towards the site, and then has 1 As at 2.31 Å, while one other As atom moves 1.1 Å towards the site.", "At a charge of 0 or above, the vacancy's holes can bond the anions around it in many ways. So further starting structures brought those anions together, or moved one towards the empty site. The most promising new structures, if any, were also relaxed in r²SCAN+rVV10, and count where it finds them clearly lower. A still lower one isn't ruled out. That near the valence-band top, and at so high a charge, (+2/+1) may not lie in the gap at all, given the error of the correction for the cell's size."], "on_the_method": {"known_error": "This sort of defect wasn't checked systematically, but donors' levels deeper than 0.1 eV were 0.3 eV from measured ones on average, and anion vacancies' 0.5 eV."}}, "run_times": {"this_property": ["Our DFT code, r²SCAN single point, 2 runs (7 atoms): 5 s (32 k-points) and 8 s (196 k-points) on 4 vCPUs (AMD EPYC).", "Our DFT code, r²SCAN single point with band energies, 3 runs (7 atoms, 32 k-points): from 6 s (bands at 12 k-points) to 10 s (bands at 47 k-points) on 4 vCPUs (AMD EPYC), summing to 23 s.", "Our DFT code, HSE06 single point (7 atoms, 64 k-points): 46 s on 16 vCPUs (AMD EPYC).", "Our DFT code, r²SCAN single point with band energies (7 atoms, 108 k-points, bands at 4 k-points): 6 s on 4 vCPUs (AMD EPYC).", "Our DFT code, r²SCAN DFPT Γ-point phonons, permittivity and Born charges with their ground state (7 atoms, 108 k-points, further k-points of its own for the field's response): 30 s on 16 vCPUs (AMD EPYC).", "pydefect, finite-size charge corrections, 24 runs: 2 to 4 s each on 4 vCPUs, summing to 53 s.", "Its runs, timed or not, include those on the perfect crystal, and the semilocal search for the defect's structures."]}}